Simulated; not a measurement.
{"formula": "Nb4Fe5Zn", "space_group": "P4/mmm", "property": "altermagnetism and spin splitting", "method": {"name": "r²SCAN", "program": "dft", "known_error": "Its classing of a given order agreed with a second analysis for all 137 antiferromagnets in our tests, so it is as sure as the calculated order and structure."}, "notes": ["The remaining notes are on the crystal's structure and ground state.", "r²SCAN puts the magnetic metals Cr, Fe and Co too low in energy beside many of their compounds, so one that has been made can seem unstable, most of all where that element is among its competing phases.", "r²SCAN can give a metal moments that are too large, or that the real one lacks, and can choose the wrong order."], "caution": "The crystal's structure or ground state is in some doubt; see the notes after the results.", "structure": {"cell": {"a": 3.084, "c": 14.878}, "sites": [["Nb", "2g", 0, 0, 0.1036], ["Nb", "2g", 0, 0, 0.3119], ["Fe", "1c", 0.5, 0.5, 0], ["Fe", "2h", 0.5, 0.5, 0.2072], ["Fe", "2h", 0.5, 0.5, 0.4072], ["Zn", "1b", 0, 0, 0.5]], "relaxed_in": "r²SCAN", "starting_structure": "a guess, made by putting other elements into a known structure and scaling its cell"}, "values": {"is_altermagnet": false, "largest_spin_moment_within_a_sphere_μB": 2.0}, "ground_state": {"method": "r²SCAN", "program": "dft", "energy_above_hull_meV_per_atom": 133, "magnetic_order": "antiferromagnetic", "kind_of_order_is_decided_in_this_method": false}, "notes_on_the_results": {"notes": ["In the calculated order, spins are opposed in all of the Fe3–Fe3 pairs at 2.76 Å and in all of the Fe2–Fe3 pairs at 2.98 Å. An element's sites are numbered as they come in the structure. The real crystal's pattern can be another.", "It isn't an altermagnet, since a translation takes one spin's atoms to the other's, which makes the two spins' bands the same at every k-point. None of the orders that were searched is one.", "The remaining notes are on the crystal's structure and ground state.", "The magnetic order is undecided, since the lowest states are too close to rank with confidence.", "Against the structure on which the magnetic orders were first compared, the lowest one's relaxation strains the crystal by up to 1.0% and shifts atoms by up to 0.11 Å."]}}